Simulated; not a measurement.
{"formula": "HfCuGe", "space_group": "P6_3/mmc", "property": "relaxed structure and formation energy", "method": {"name": "r²SCAN", "program": "dft", "known_error": "On alloys and other crystals with few anions or none in our tests, it missed measured formation enthalpies by 0.05 eV per atom and volumes by 1.5% on average. Its competing phases and elements may have used any of our builds. Put on one zero, their energies agreed within 0.13 meV per atom in nine of ten, but about one magnetic run in fifty ended in another state."}, "notes": ["The values with spin–orbit coupling rest on a further run, with no atom moved. All the others leave it out.", "The hull is built from a list of measured and predicted phases of these elements, in the same method. Most of those were relaxed by a learned potential and then loosely by DFT, which in a few left the potential's cell as it was.", "In our tests the cohesive energies of 22 transition metals missed by 0.4 eV per atom on average, and a compound carries its elements' errors in proportion.", "The states at the Fermi level are averaged over about 0.1 eV.", "The formation energy is relative to hcp Hf, fcc Cu and diamond Ge."], "structure": {"cell": {"a": 4.101, "c": 6.524}, "sites": [["Hf", "2a", 0, 0, 0], ["Cu", "2c", "1/3", "2/3", 0.25], ["Ge", "2d", "1/3", "2/3", 0.75]], "relaxed_in": "r²SCAN", "before_relaxation": {"source": "a guess, made by putting other elements into a known structure and scaling its cell", "space_group": "P6_3mc", "cell": {"a": 4.3, "c": 6.198}, "sites": [["Hf", "2a", 0, 0, 0], ["Cu", "2b", "1/3", "2/3", 0.1816], ["Ge", "2b", "1/3", "2/3", 0.7554]]}}, "values": {"formation_energy_eV_per_atom": -0.478, "energy_above_hull_meV_per_atom": 71, "cohesive_energy_eV_per_atom": 5.19, "band_gap_eV": 0.0, "states_at_fermi_level_per_eV_per_atom": 0.31, "unenhanced_sommerfeld_coefficient_mJ_per_K2_per_mol_of_atoms": 0.74, "density_g_per_cm3": 11.0, "volume_Å3_per_atom": 15.84, "magnetic_order": "none", "formation_energy_with_spin_orbit_eV_per_atom": -0.476, "band_gap_with_spin_orbit_eV": 0.0, "states_at_fermi_level_with_spin_orbit_per_eV_per_atom": 0.32, "dimensions_of_bonding": 3, "is_polar": false, "nearest_neighbours_Å": {"Cu–Ge": 2.37, "Hf–Cu": 2.88}, "neighbours": {"Hf": "6 Cu at 2.88 Å, 6 Ge at 2.88 Å and 2 Hf at 3.26 Å", "Cu": "3 Ge at 2.37 Å and 6 Hf at 2.88 Å", "Ge": "3 Cu at 2.37 Å and 6 Hf at 2.88 Å"}, "lowest_mixture_of_other_formulas": [{"formula": "Hf3Cu2Ge3", "space_group": "Cmcm", "share_of_atoms": 0.889, "formation_energy_eV_per_atom": -0.557, "structure_is_from": "Alexandria"}, {"formula": "Cu", "share_of_atoms": 0.111}], "energy_above_that_mixture_meV_per_atom": 17}, "notes_on_the_results": {"notes": ["DFT reaches this structure both by itself and after a learned potential has taken the relaxation's first steps. No distortion of lower symmetry was looked for, except any that an order of spins or orbitals brings, so the crystal may be unstable against one.", "The crystal's relaxation began in space group P6_3mc with 6 atoms in the primitive cell, and ended within 0.03 Å of the higher symmetry of space group P6_3/mmc.", "The crystal lies 71 meV per atom above another structure of this formula, one from the Materials Project in space group I4/mmm. That structure has a formation energy of −0.549 eV per atom and 15.9 Å³ per atom, and is listed with 6 atoms in its primitive cell. On its own mesh of k-points, that structure's gap is zero in r²SCAN. The Materials Project or the COD lists a sample in that space group.", "The relaxed crystal is itself among the listed phases, one built by analogy with a form of HfCuSn.", "No lower state came from starting with parallel spins."]}, "run_times": {"relaxation_and_ground_state": ["The learned potential PET-MAD, first guess at the structure, which DFT may not use (6 atoms): 10 s on 4 vCPUs (Intel Xeon).", "r²SCAN single point, 5 runs (6 atoms): from 11 s (486 k-points, light settings) to 16 s (486 k-points, spin-polarised, light settings) on 4 vCPUs (Intel Xeon), summing to 69 s.", "r²SCAN relaxation, 3 runs (6 atoms): from 24 s (486 k-points, 4 steps) to 25 s (245 k-points, 8 steps) on 4 vCPUs (Intel Xeon), summing to 74 s.", "r²SCAN relaxation (6 atoms, 1,152 k-points, 6 steps): 12 s on 16 vCPUs (Intel Xeon).", "r²SCAN single point with band energies (6 atoms, 600 k-points, bands at 188 k-points): 21 s on 4 vCPUs (Intel Xeon).", "r²SCAN single point with density of states (6 atoms, 245 k-points, 1,960-point k-mesh for the density of states): 18 s on 4 vCPUs (Intel Xeon).", "r²SCAN+SOC single point with density of states (6 atoms, 245 k-points, 1,960-point k-mesh for the density of states): 21 s on 16 vCPUs (Intel Xeon).", "Together these used 22 vCPU-minutes."]}}